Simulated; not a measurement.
{"formula": "Y5Os4Ge10", "space_group": "P4/mbm", "property": "Mössbauer parameters", "of": {"nucleus": "189Os"}, "method": {"name": "r²SCAN", "program": "dft", "known_error": "These runs use's own PAW data, which differ from the ground state's."}, "notes": ["The parameters are for atoms at rest. Velocities are for the γ ray of 36.2 keV. The coupling is eQVzz, for the ground level's tabulated quadrupole moment Q of +860 mb (Stone, IAEA, INDC(NDS)-0833, 2021).", "The isomer shift is against a source of ¹⁸⁹Ir, from the density at the nucleus by a straight line that is fitted to the measured shifts of 5 sites. So few sites, none of them in an alloy, make the known error itself unsure, and three of them are complex ions, which we calculated in salts of our own choice. We haven't compared this nucleus's calculated couplings with measured ones.", "Spin–orbit coupling is left out, which can move the gradients at and beside Os. In our tests it moved some heavy elements' by next to nothing, and Bi's in Bi₂Se₃ by over half.", "Where the asymmetry is near 1, the signs and Vzz's axis say little."], "values": {"sites": {"Os": {"isomer_shift_mm_per_s": 0.2, "quadrupole_coupling_mm_per_s": -6.64, "Vzz_1e21_V_per_m2": -9.32, "asymmetry": 0.85, "Vzz_axis": "at right angles to c"}}}, "structure": {"cell": {"a": 13.039, "c": 4.313}, "sites": [["Y", "2a", 0, 0, 0], ["Y", "4h", 0.1171, 0.6171, 0.5], ["Y", "4h", 0.3269, 0.8269, 0.5], ["Os", "8i", 0.0191, 0.2463, 0], ["Ge", "4g", 0.4318, 0.9318, 0], ["Ge", "8i", 0.1639, 0.8004, 0], ["Ge", "8j", 0.0079, 0.1592, 0.5]], "relaxed_in": "r²SCAN", "starting_structure": "a calculated one from the Materials Project"}, "ground_state": {"method": "r²SCAN", "program": "dft", "energy_above_hull_meV_per_atom": 7, "magnetic_order": "none"}, "notes_on_the_results": {"notes": ["By Löwdin's projections in the DFT code, Os's d orbitals hold 7.21 electrons, and dxy + dx²−y² − (dxz + dyz)/2 − dz² is −0.02, with z along the axis of Vzz. These counts move charge from anions to cations, so they compare only between sites with like neighbours, and to about 0.03 electron. A positive imbalance makes Vzz more positive, but uneven p orbitals, which aren't counted, often outweigh it."]}, "run_times": {"this_property": ["r²SCAN single point with electric field gradients (38 atoms, 144 k-points): 6.7 min on 4 vCPUs (Intel Xeon).", "r²SCAN single point with electric field gradients on a coarser k-mesh as a check (38 atoms, 80 k-points): 2.5 min on 4 vCPUs (Intel Xeon).", "r²SCAN single point (38 atoms, 126 k-points): 89 s on 16 vCPUs (Intel Xeon).", "Together these used 60 vCPU-minutes."]}}